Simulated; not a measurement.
{"formula": "Ca2Ni4IrSb3", "space_group": "P-4m2", "property": "electric field gradients and quadrupole couplings", "method": {"name": "r²SCAN", "program": "our DFT code", "known_error": "These runs use our DFT code's usual PAW data, as the ground state did."}, "notes": ["The gradients are for atoms at rest. Vzz is the tensor's principal value of largest size. A coupling is the size of eQVzz/h, for the isotope's tabulated quadrupole moment Q (Stone, IAEA, INDC(NDS)-0833, 2021). A site's number counts its element's sites in the structure's order.", "Spin–orbit coupling is left out, which can move the gradients at and beside Ir and Sb. In our tests it moved some heavy elements' by next to nothing, and Bi's in Bi₂Se₃ by over half.", "The gradients are those of the magnetic state, whose order, uneven filling of the orbitals or slight distortion can give a site a gradient or an asymmetry that the structure's symmetry forbids. Where it makes a site's atoms differ, the largest is given. An NQR line leaves out the hyperfine field of that order, which would split it.", "The remaining notes are on the crystal's structure and ground state.", "The magnetic orders were compared without spin–orbit coupling, which is strong on Ir, and can change which is lowest."], "caution": "The crystal's structure or ground state is in some doubt; see the notes after the results.", "values": {"sites": {"Ca": {"Vzz_1e21_V_per_m2": -0.64, "asymmetry": 0.75, "isotope": "43Ca", "quadrupole_coupling_size_MHz": 0.631, "highest_NQR_line_MHz": 0.127}, "Ni1": {"Vzz_1e21_V_per_m2": 0.59, "asymmetry": 0.0, "isotope": "61Ni", "quadrupole_coupling_size_MHz": 2.31, "highest_NQR_line_MHz": 1.15}, "Ni2": {"Vzz_1e21_V_per_m2": 0.97, "asymmetry": 0.0, "isotope": "61Ni", "quadrupole_coupling_size_MHz": 3.79, "highest_NQR_line_MHz": 1.89}, "Ni3": {"Vzz_1e21_V_per_m2": 0.33, "asymmetry": 0.67, "isotope": "61Ni", "quadrupole_coupling_size_MHz": 1.3, "highest_NQR_line_MHz": 0.695}, "Ir": {"Vzz_1e21_V_per_m2": 2.68, "asymmetry": 0.0, "Vzz_axis": "along c", "isotope": "191Ir", "quadrupole_coupling_size_MHz": 52.9, "highest_NQR_line_MHz": 26.4}, "Sb1": {"Vzz_1e21_V_per_m2": -8.8, "asymmetry": 0.0, "isotope": "121Sb", "quadrupole_coupling_size_MHz": 116, "highest_NQR_line_MHz": 34.7}, "Sb2": {"Vzz_1e21_V_per_m2": 0.51, "asymmetry": 0.14, "isotope": "121Sb", "quadrupole_coupling_size_MHz": 6.68, "highest_NQR_line_MHz": 2.0}}}, "structure": {"cell": {"a": 4.22, "c": 10.377}, "sites": [["Ca", "2g", 0, 0.5, 0.2525], ["Ni", "1a", 0, 0, 0], ["Ni", "1b", 0.5, 0.5, 0], ["Ni", "2g", 0, 0.5, 0.6279], ["Ir", "1c", 0.5, 0.5, 0.5], ["Sb", "1d", 0, 0, 0.5], ["Sb", "2g", 0, 0.5, 0.8683]], "relaxed_in": "r²SCAN", "starting_structure": "a calculated one from the Alexandria database"}, "ground_state": {"method": "r²SCAN", "program": "our DFT code", "energy_above_hull_meV_per_atom": 80, "magnetic_order": "ferromagnetic", "kind_of_order_is_decided_in_this_method": false}, "notes_on_the_results": {"notes": ["By Löwdin's projections in our DFT code, Ir's d orbitals hold 8.20 electrons, and dxy + dx²−y² − (dxz + dyz)/2 − dz² is −0.04, with z along the axis of Vzz. These counts move charge from anions to cations, so they compare only between sites with like neighbours, and to about 0.03 electron. A positive imbalance makes Vzz more positive, but uneven p orbitals, which aren't counted, often outweigh it.", "The gradient at Ir is less sure than the known error says.", "The gradient at Ni1, Ni2 and Ni3 is less sure than the known error says. In our repeats of gradients over 0.3 × 10²¹ V/m² that passed our other checks, our DFT code's and VASP's sizes differed by over a quarter at 17 of 48 sites of Ni, against 4% of the sites of most other elements.", "At Ca, Ni1, Ni2, Ni3, Sb1 and Sb2, a coarser mesh of k-points may change the gradient by up to a quarter, or by 0.04 × 10²¹ V/m² where it is small.", "The remaining notes are on the crystal's structure and ground state.", "The magnetic order is undecided, since the lowest states are too close to rank with confidence. DFT often gives a metal weak moments that the real one lacks, so this one's may not be real."]}, "run_times": {"this_property": ["Our DFT code, r²SCAN single point with electric field gradients (10 atoms, 2,250 k-points, spin-polarised): 3.0 min on 16 vCPUs (Intel Xeon).", "Our DFT code, r²SCAN single point with electric field gradients on a coarser k-mesh as a check (10 atoms, 968 k-points, spin-polarised): 4.9 min on 4 vCPUs (Intel Xeon).", "Our DFT code, r²SCAN single point (10 atoms, 576 k-points, spin-polarised): 78 s on 16 vCPUs (Intel Xeon).", "Together these used 89 vCPU-minutes."]}}